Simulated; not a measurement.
{"formula": "C9H10N4O3", "space_group": "P-1", "property": "orbital make-up of the electronic states", "method": {"name": "r²SCAN+rVV10, with Löwdin's projections of the states", "program": "our DFT code", "known_error": "In our tests on 61 crystals, our DFT code and VASP agreed within 0.05 eV on a centre and 1 point on a share nine times in ten, but another choice of orbitals often changes a share by 10 to 60% of itself, and typically moves a centre by 0.1 eV, or by 0.3 for an early metal's d and 0.7 for a metal's p."}, "notes": ["Our DFT code projects the states on free atoms' orbitals, made orthogonal by Löwdin's method, and our own script averages over energy, so counts and shares are approximate.", "A shell's centre is the mean energy of the middle 80% of its filled states, over all its element's atoms, and its marks are the means around their 10% and 90% points. Its count includes its share of the bonds, so a formally empty shell has one too.", "Energies are from the valence-band top, and states are counted down to −12 eV. A shell may have gaps between its marks, so its centre is a mean and needn't be a level. Weight in a distant band can pull a mark far out, and the centre too.", "The shares of the highest filled and the lowest empty state are means over any states that are degenerate with them. Those within 0.3 eV can differ, since a flatter band nearby can outweigh that state.", "The rest of the states lies in shells that aren't named, such as most elements' outer s, or in no orbital, as between the atoms.", "The remaining notes are on the crystal's structure and ground state.", "In a crystal of molecules, the gap in r²SCAN+rVV10 was typically 35 to 45% narrower than by G₀W₀ in our tests."], "caution": "Some of these results are doubtful; see the notes after them.", "structure": {"cell": {"a": 6.541, "b": 7.155, "c": 11.135, "alpha": 89.52, "beta": 74.79, "gamma": 69.53}, "sites": [["C", "2i", 0.0571, 0.2646, 0.0459], ["C", "2i", 0.09, 0.1962, 0.828], ["C", "2i", 0.1425, 0.7636, 0.1424], ["C", "2i", 0.1765, 0.6947, 0.9257], ["C", "2i", 0.1886, 0.2094, 0.923], ["C", "2i", 0.229, 0.1363, 0.6945], ["C", "2i", 0.2749, 0.712, 0.0198], ["C", "2i", 0.3795, 0.0277, 0.3726], ["C", "2i", 0.429, 0.8182, 0.3959], ["H", "2i", 0.0302, 0.4302, 0.368], ["H", "2i", 0.1328, 0.2776, 0.1199], ["H", "2i", 0.1163, 0.1387, 0.6364], ["H", "2i", 0.1209, 0.8099, 0.4947], ["H", "2i", 0.2198, 0.772, 0.2162], ["H", "2i", 0.2554, 0.5839, 0.7492], ["H", "2i", 0.3414, 0.5841, 0.4612], ["H", "2i", 0.3705, 0.1757, 0.9006], ["H", "2i", 0.4053, 0.8287, 0.7224], ["H", "2i", 0.4561, 0.6796, 0.9948], ["O", "2i", 0.189, 0.3441, 0.3623], ["O", "2i", 0.2411, 0.4642, 0.6347], ["O", "2i", 0.317, 0.6393, 0.8085], ["N", "2i", 0.1763, 0.1579, 0.3939], ["N", "2i", 0.2828, 0.7292, 0.4426], ["N", "2i", 0.3492, 0.2722, 0.6429], ["N", "2i", 0.4186, 0.9467, 0.6725]], "relaxed_in": "r²SCAN+rVV10", "starting_structure": "a measured one from the Crystallography Open Database"}, "values": {"filled_shells": {"C 2p": {"electrons_per_atom": 2.6, "centre_eV": -5.4, "lower_mark_eV": -10.0, "upper_mark_eV": -1.0}, "H 1s": {"electrons_per_atom": 0.6, "centre_eV": -6.86, "lower_mark_eV": -10.5, "upper_mark_eV": -3.3}, "O 2p": {"electrons_per_atom": 4.6, "centre_eV": -4.34, "lower_mark_eV": -8.9, "upper_mark_eV": -0.7}, "N 2p": {"electrons_per_atom": 3.5, "centre_eV": -5.63, "lower_mark_eV": -10.0, "upper_mark_eV": -0.6}}, "shares_within_0.3_eV_of_the_valence_band_top_percent": {"N 2p": 37, "O 2p": 32, "C 2p": 27, "H 1s": 2, "the rest": 2}, "shares_within_0.3_eV_of_the_conduction_band_bottom_percent": {"N 2p": 50, "C 2p": 33, "O 2p": 9, "H 1s": 3, "the rest": 4}, "shares_of_the_highest_filled_state_percent": {"N 2p": 42, "O 2p": 40, "C 2p": 13, "H 1s": 2, "the rest": 3}, "shares_of_the_lowest_empty_state_percent": {"N 2p": 48, "C 2p": 34, "O 2p": 9, "H 1s": 4, "the rest": 4}}, "ground_state": {"method": "r²SCAN+rVV10", "program": "our DFT code", "energy_above_hull_meV_per_atom": 316, "magnetic_order": "none"}, "notes_on_the_results": {"notes": ["What a shell has below the lowest energy that is counted, as in the 2s bands of N, O and F, is left out, so its count can be short. That limit may run through a band here, so the marks and centres of C 2p and H 1s may depend on it."]}, "run_times": {"this_property": ["Our DFT code, r²SCAN+rVV10 single point with density of states (52 atoms, 60 k-points, 540-point k-mesh for the density of states): 3.1 min on 16 vCPUs (Intel Xeon)."]}}